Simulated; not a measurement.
{"formula": "La2CoNiSn4", "space_group": "Amm2", "property": "magnetic ground state among collinear orders", "method": {"name": "r²SCAN", "program": "dft", "known_error": "On metals of V to Ni other than oxides and halides in our tests, it told rightly whether a magnet has a net moment or is an antiferromagnet in 82 of 96, made strong magnets' net moments 14% too large on average, and gave moments to 13 of 22 that have no magnetic order. Its competing phases and elements may have used any of our builds. Put on one zero, their energies agreed within 0.13 meV per atom in nine of ten, but about one magnetic run in fifty ended in another state."}, "notes": ["The moments are spins alone, and a site's is that within a sphere whose radius is about 0.4 of its atom's shortest bond.", "A label such as La1 counts that element's sites, in the structure's order.", "The values with spin–orbit coupling rest on a further run, with no atom moved and the spins started along c. All the others leave it out.", "r²SCAN puts the magnetic metals Cr, Fe and Co too low in energy beside many of their compounds, so one that has been made can seem unstable, most of all where that element is among its competing phases.", "Plain r²SCAN's moments in the antiferromagnetic metals that we tested were about right where the measured ones are large, but 1 to 2 μB too high where those are about 2 μB or less. Plain r²SCAN also gives moments, small or large, to many metals that have no magnetic order."], "caution": "Some of these results are doubtful; see the notes after them.", "structure": {"cell": {"a": 4.538, "b": 4.527, "c": 18.492}, "sites": [["La", "2a", 0, 0, 0], ["La", "2b", 0.5, 0, 0.2212], ["Co", "2a", 0, 0, 0.7892], ["Ni", "2b", 0.5, 0, 0.428], ["Sn", "2a", 0, 0, 0.3612], ["Sn", "2a", 0, 0, 0.6542], ["Sn", "2b", 0.5, 0, 0.5617], ["Sn", "2b", 0.5, 0, 0.8606]], "relaxed_in": "r²SCAN", "starting_structure": "a calculated one from the Open Quantum Materials Database"}, "values": {"magnetic_order": "antiferromagnetic", "kind_of_order_is_decided_in_this_method": true, "net_moment_μB_per_formula_unit": 0.0, "site_moments_μB": {"La1": [0.03, -0.03], "Co": [1.38, -1.38]}, "with_spin_orbit": {"sizes_of_spin_moments_μB": {"Co": 1.39}}, "without_it_on_the_same_k_points": {"sizes_of_spin_moments_μB": {"Co": 1.39}}, "list_of_orders": [{"order": "the ground state's order (spins opposed in all of the Co–Co pairs at 4.53 Å and half at 9.52 Å)", "energy_meV_per_magnetic_atom": -176}, {"order": "spins opposed in half of the Co–Co pairs at 4.53 Å and none at 9.52 Å", "energy_meV_per_magnetic_atom": -69}, {"order": "spins opposed in half of the Co–Co pairs at 4.53 Å and half at 9.52 Å", "energy_meV_per_magnetic_atom": -61}, {"order": "parallel spins (0.4 μB on Co)", "energy_meV_per_magnetic_atom": 0}]}, "ground_state": {"method": "r²SCAN", "program": "dft", "energy_above_hull_meV_per_atom": 14}, "notes_on_the_results": {"notes": ["By their coarse meshes of k-points, the list's energies can be several meV off.", "Spins are opposed in all of the Co–Co pairs at 4.53 Å and in none at 6.41 Å. The spins form alternating (111) layers, 3.2 Å apart. Only some starts reach its moments, and DFT often gives such a metal moments that the real one lacks, so this one's may not be real.", "This is the lowest state found from 14 collinear starts. The list's distances and energies, per Co, are from rougher runs with fewer k-points, on one structure close to the final one. With the two compared states relaxed and with the full k-points, this state lies 118 meV per Co below the state without moments. The list leaves out further states, from +2.8 up.", "In its magnetic order, a distortion shifts atoms by up to 0.04 Å, which is averaged out in the structure that is given."]}}